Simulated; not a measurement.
{"formula": "Ba3P2", "space_group": "Ia-3", "property": "surface energy and band edges", "of": {"face": "(3 3 2)", "terminations": ["Ba, with Ba at 0.28 Å, half a plane of P at 0.50 Å, Ba2P2 at 1.16 Å, Ba3P2 (out of Ba5P2) at 1.30 Å and Ba at 1.57 Å beneath it as cut", "2 Ba (out of Ba5P2), with Ba at 0.58 Å, half a plane of P at 0.87 Å, Ba at 1.17 Å, 2 P at 1.27 Å and Ba at 1.45 Å beneath it as cut"]}, "method": {"name": "r²SCAN+rVV10 on a slab, with HSE06 for the band edges that are marked so", "program": "dft", "known_error": "In our tests on ten faces, ionisation energies were on average 0.4 eV off in HSE06 and 0.8 in r²SCAN, and up to 1.1 and 1.7 too low (MgO), and seven faces' affinities 0.3 and 0.4 eV off on average, and up to 0.9 and 1.2; the surface energy is untested."}, "notes": ["The band edges are the crystal's own, and leave out the face's states in the gap, which either side may hold.", "The cut isn't flat, but goes round some atoms.", "The cut breaks 6.8 Ba–P (3.22 to 3.23 Å) bonds per nm², for the two new faces together.", "The slab's two sides differ, so its energy and stress are their means, and any pair of numbers is in the order of the terminations.", "The slab is bare and stoichiometric. A learned potential (PET-OMat) chose its cut and starting positions, from which r²SCAN+rVV10 relaxed it, with its middle held. A reconstruction may have been missed.", "The remaining notes are on the crystal's structure and ground state.", "The gap in r²SCAN+rVV10 is typically 20 to 30% too narrow, by our tests."], "caution": "Some of these results are doubtful; see the notes after them.", "values": {"mean_surface_energy_J_per_m2": 0.52, "ionisation_energy_eV": [2.71, 2.76], "electron_affinity_eV": [1.5, 1.55], "ionisation_energy_hse06_eV": [2.92, 2.97], "electron_affinity_hse06_eV": [1.28, 1.34], "filled_surface_states_above_valence_top_eV": 0.31, "empty_surface_states_below_conduction_bottom_eV": 0.34, "mean_tensile_surface_stress_averaged_over_directions_N_per_m": 0.4, "outer_atoms_move_out_from_slab_middle_A": [{"Ba": -0.46}, {"Ba": -0.25}]}, "structure": {"cell": {"a": 14.978}, "sites": [["Ba", "48e", 0.0951, 0.1402, 0.6324], ["P", "8a", 0, 0, 0], ["P", "24d", 0.2913, 0, 0.25]], "relaxed_in": "r²SCAN+rVV10", "starting_structure": "a guess, made by putting other elements into another crystal's structure, and relaxing or resizing it with learned potentials", "slab": {"atoms": 240, "thickness_A": 19.2, "surface_cell": {"a": 21.18, "b": 24.84, "gamma": 90.0}}}, "ground_state": {"method": "r²SCAN+rVV10", "program": "dft", "energy_above_hull_meV_per_atom": 65, "magnetic_order": "none"}, "notes_on_the_results": {"notes": ["Relaxing moves P atoms by up to 1.0 Å, so the values are of a face that has rearranged, and may no longer end as it was cut.", "The remaining notes are on the crystal's structure and ground state.", "The crystal lies 65 meV per atom above another structure of this formula, one from the Materials Project in space group I-42d."]}, "run_times": {"this_property": ["The learned potential PET-OMat, first guess at the structure, which DFT may not use (40 atoms): 10 s on 4 vCPUs (AMD EPYC).", "The learned potential PET-OMat, screening and relaxations of candidate slabs, 5 runs: from 9 s (at most 128 atoms) to 4.9 min (at most 128 atoms, 7 faces) on 16 vCPUs, summing to 12 min.", "r²SCAN+rVV10 relaxation in a fixed cell, 6 runs (cell with vacuum): from 76 s (80 atoms, 4 k-points, 5 steps) to 23 min (160 atoms, 1 k-point, 14 steps) on 16 vCPUs, summing to 37 min.", "r²SCAN+rVV10 relaxation in a fixed cell, 2 runs (cell with vacuum): 12 min (240 atoms, 2 k-points, 5 steps) and 15 min (160 atoms, 4 k-points, 6 steps) on 32 vCPUs (Intel Xeon).", "r²SCAN+rVV10 single point, 13 runs: from 19 s (40 atoms, 12 k-points) to 5.5 min (40 atoms, 189 k-points) on 16 vCPUs, summing to 23 min.", "r²SCAN+rVV10 single point, 6 runs (cell with vacuum): from 3.3 min (240 atoms, 1 k-point) to 39 min (240 atoms, 9 k-points) on 32 vCPUs (Intel Xeon), summing to 75 min.", "r²SCAN+rVV10 single point (40 atoms, 8 k-points): 67 s on 4 vCPUs (Intel Xeon).", "r²SCAN+rVV10 single point with band energies, 4 runs: from 7 s (40 atoms, 2×2×2 k-mesh, bands at 1 k-point) to 8.7 min (80 atoms, 9 k-points, bands at 14 k-points, cell with vacuum) on 16 vCPUs, summing to 17 min.", "r²SCAN+rVV10 single point with band energies (240 atoms, 4 k-points, bands at 8 k-points, cell with vacuum): 33 min on 32 vCPUs (Intel Xeon).", "HSE06 single point (40 atoms, 2×2×2 k-mesh): 34 s on 32 vCPUs (Intel Xeon).", "HSE06 single point, 3 runs (cell with vacuum): from 2.9 min (40 atoms, 4 k-points) to 6.7 min (120 atoms, 1 k-point) on 16 vCPUs, summing to 15 min.", "Together these used 100 vCPU-hours.", "These runs were for 4 cuts of its faces together."]}}